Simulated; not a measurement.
{"formula": "Tl2HgSnSe4", "space_group": "I-42m", "property": "quasiparticle band gap", "method": {"name": "G₀W₀ from r²SCAN, without phonons or spin–orbit coupling, but for the values that name the coupling", "program": "dft", "known_error": "In our tests on nine simple compounds of Tl, Pb or Bi, G₀W₀ from r²SCAN was 0.3 eV too wide on average with spin–orbit coupling."}, "notes": ["For the gap with spin–orbit coupling, each band edge is moved as the coupling moves it in r²SCAN.", "The DFT code gives the quasiparticle levels, and our own scripts extrapolate them in plane waves and k-points and interpolate them onto a denser mesh of k-points.", "Coordinates of k are in the reciprocal axes of the conventional cell."], "values": {"band_gap_eV": 1.45, "gap_type": "indirect, but nearly direct", "valence_top_at": "zone-boundary point k = (1, 0, 0)", "conduction_bottom_at": "near k = (0.5, 0.5, 0.26)", "least_direct_gap_eV": 1.53, "least_direct_gap_at": "zone-boundary point k = (1, 0, 0)", "numerical_error_eV": 0.08, "quasiparticle_weight_at_valence_top": 0.77, "quasiparticle_weight_at_conduction_bottom": 0.79, "gap_between_the_same_states_in_r²SCAN_eV": 0.83, "gap_between_the_same_states_with_bare_exchange_eV": 5.6, "band_gap_with_spin_orbit_eV": 1.3, "gap_type_with_spin_orbit": "direct, or nearly so", "conduction_bottom_with_spin_orbit_at": "zone-boundary point k = (1, 0, 0)", "least_direct_gap_with_spin_orbit_eV": 1.3}, "measured": ["Measured: band gap 1.26 eV."], "structure": {"cell": {"a": 8.029, "c": 6.931}, "sites": [["Tl", "4c", 0, 0.5, 0], ["Hg", "2a", 0, 0, 0], ["Sn", "2b", 0, 0, 0.5], ["Se", "8i", 0.1749, 0.1749, 0.2681]], "relaxed_in": "r²SCAN+rVV10", "starting_structure": "a calculated one from the Materials Project"}, "ground_state": {"method": "r²SCAN+rVV10", "program": "dft", "energy_above_hull_meV_per_atom": 0, "band_gap_eV": 0.81, "band_gap_with_spin_orbit_eV": 0.72, "magnetic_order": "none"}, "notes_on_the_results": {"notes": ["G₀W₀ starts from r²SCAN without rVV10, whose gap on this structure is 0.83 eV.", "On 64 k-points, with the screening and the empty bands cut off at 100 eV, G₀W₀'s gap is an unconverged 1.37 eV. Extrapolating the mesh, from 32 and 64 points, changes that by −0.02 eV. Extrapolating the basis, by runs with harder PAW files and cutoffs of up to 260 eV on a coarser mesh, and by a remainder that is fitted to higher cutoffs in small cells, changes it by +0.10 eV. An edge lies between the mesh's points, where the correction is interpolated. The numerical error is about ±0.08 eV, mostly from interpolating between the mesh's k-points."]}, "run_times": {"this_property": ["G₀W₀@r²SCAN quasiparticle energies with their ground state (8 atoms, 32 k-points, 569 bands, 100 eV screening cutoff): 69 s on 4 vCPUs (Intel Xeon).", "G₀W₀@r²SCAN quasiparticle energies with their ground state (8 atoms, 4×4×4 k-mesh, 569 bands, 100 eV screening cutoff): 48 s on 16 vCPUs (Intel Xeon).", "G₀W₀@r²SCAN quasiparticle energies with their ground state, 3 runs (8 atoms, 4 k-points): from 13 s (569 bands, 100 eV screening cutoff) to 41 s (1,149 bands, 165 eV screening cutoff) on 4 vCPUs (Intel Xeon), summing to 73 s.", "G₀W₀@r²SCAN quasiparticle energies with their ground state (8 atoms, 4 k-points, 2,201 bands, 260 eV screening cutoff): 62 s on 16 vCPUs (AMD EPYC).", "r²SCAN single point, 2 runs (8 atoms): 9 s (45 k-points) and 14 s (192 k-points) on 4 vCPUs (AMD EPYC).", "r²SCAN single point with band energies, 2 runs (8 atoms, 5×5×5 k-mesh): 12 s (bands at 9 k-points) and 20 s (bands at 60 k-points) on 4 vCPUs (AMD EPYC).", "r²SCAN+SOC single point with band energies (8 atoms, 4×4×4 k-mesh, with a search for the band edges over many further k-points): 16 s on 16 vCPUs (Intel Xeon).", "Together these used 47 vCPU-minutes."]}}